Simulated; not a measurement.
{"formula": "Gd4Ni13C4", "space_group": "Cmmm", "property": "magnetic moments under pressure", "method": {"name": "r²SCAN, from cells of slightly less and more volume with the shape and atoms relaxed, at 0 K", "program": "dft", "known_error": "In our tests of r²SCAN on three strongly magnetic metals, the net moment's fall with pressure was within 12% of the measured one in two of them, but three times too small in YFe₂, and in 29 crystals whose d ln m/d ln V was 1 or more, another meta-GGA found no magnetic order in half, and typically differed by a factor of two in the rest."}, "notes": ["The remaining notes are on the crystal's structure and ground state.", "r²SCAN can give a metal moments that are too large, or that the real one lacks, and can choose the wrong order."], "caution": "The crystal's structure or ground state is in some doubt; see the notes after the results.", "values": {"log_moment_slope_with_log_volume": 0.37, "hydrostatic_bulk_modulus_GPa": 166}, "structure": {"cell": {"a": 11.706, "b": 11.92, "c": 3.865}, "sites": [["Gd", "4g", 0.1531, 0, 0], ["Gd", "4i", 0, 0.311, 0], ["Ni", "2c", 0.5, 0, 0.5], ["Ni", "4e", 0.25, 0.25, 0], ["Ni", "4g", 0.3778, 0, 0], ["Ni", "8q", 0.1082, 0.1766, 0.5], ["Ni", "8q", 0.1815, 0.3916, 0.5], ["C", "4f", 0.25, 0.25, 0.5], ["C", "4j", 0, 0.057, 0.5]], "relaxed_in": "r²SCAN", "starting_structure": "a calculated one from the Materials Project"}, "ground_state": {"method": "r²SCAN", "program": "dft", "energy_above_hull_meV_per_atom": 10, "magnetic_order": "ferrimagnetic", "kind_of_order_is_decided_in_this_method": false}, "notes_on_the_results": {"notes": ["With 2% less and more volume (steps of 0.02 in ln V), and the shape and atoms relaxed, in the same magnetic order, the pressure changes by +3.48 and −3.17 GPa, which is a bulk modulus of 166 GPa. Each 1% of volume changes a by 0.31%, b by 0.32% and c by 0.37%.", "The integral of the spin density's size, which is 1.50 μB per atom, changes by −0.74% when squeezed and by +0.74% when stretched, so d ln m/d ln V is 0.37. The net moment changes by +0.085 and −0.082 μB per formula unit.", "The remaining notes are on the crystal's structure and ground state.", "The magnetic order is undecided, since the lowest states are too close to rank with confidence."]}, "run_times": {"this_property": ["r²SCAN relaxation in a fixed cell, 6 runs (21 atoms, 324 k-points, spin-polarised): from 68 s (3 steps) to 8.2 min (5 steps) on 16 vCPUs, summing to 20 min."]}}